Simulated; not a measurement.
{"title": "Solution and diffusion of C in amorphous Ru₇₀Ta₃₀", "host": "amorphous Ru₇₀Ta₃₀", "guest": "C", "method": "Plane-wave PAW DFT in VASP 6.6.1, as means over periodic cells of 100 to 120 atoms that learned potentials quenched. The learned potential PET-MAD-S 1.6 mapped the guest's sites and hops. r²SCAN chose among them, and relaxed the lowest site and the highest saddle. PBEsol and RPBE are single points on those structures, scaled to their own volumes of the host, and may themselves prefer others. The searches, relaxations and vibrations used 400 eV, the k-point (¼, ¼, ¼), Gaussian smearing of 0.15 eV and, for most elements, cheaper PAW files. The final single points used 500 eV, a shifted 2×2×2 mesh and smearing of 0.1 eV, extrapolated to none, with the files C_GW_new, Ru_pv, Ta_pv. Atoms were moved without spin. r²SCAN's final run was repeated from starting moments for the glass alone, and for another structure if that or a rough test of its own gained over 0.01 eV. The lower counts, and the other methods have no spin. r²SCAN favours moments, so a few μB in a cell needn't mean that the real glass is magnetic. The potential's own forces on the glass alone were subtracted from it, and we added weak springs against the glass's rearrangements, which it puts too low. Sites and tops were ranked by DFT's single points, less the potential's estimate of their further relaxation, and it also chose the steps of DFT's relaxations. The highest saddle was converged on DFT's forces, has a negative curvature along its mode, and was relaxed to both sides. The energies of the other sites and tops are r²SCAN's single points at structures that the potential relaxed, and so are too high, and can lie over the converged saddle. The chain's neighbours and jumps are all the potential's, and its sample of places is spread evenly over the potential's ranking.", "lab_check": "This sort of case hasn't been checked against measurements. For H in metallic glasses, the same calculation mostly gave barriers that were too high, by 30 to 80%, and too low a D.", "known_errors": "Six cells with H, O or F were repeated in r²SCAN in four ways: on a 3×3×3 mesh, at 600 eV with more exact PAW files, relaxed on the final settings, and in a second program (our DFT code). The activation energy of diffusion moved by at most 0.08 eV or 6%, and the solution energy by at most 0.03 eV or 14% for H, and 0.11 eV or 3% for O and F. The search can err by more. A harder map, from another seed, changed neither energy in three cells with H. In six with O or F it left the solution energy alone, and changed the activation energy by −7 to +3%, or once by −13% through a fall of the glass's own. In three with Cl it moved the solution energy by −0.9 to +0.2 eV (up to 70%), and the activation energy by −8 to +39%. Relaxing four more sites in DFT gave a lower total energy in 2 of 12 cells with O or F, by 8 and 24% of the activation energy, perhaps through falls of the glass's own. No other guest had these tests. They came before a further search, with the guest in each host atom's place, which a cell names if it had it. Between the cells of one glass, the activation energy of diffusion has a standard deviation of about 15%. The solution energy's is 0.06 eV for H in alloys and 0.2 eV in nitrides and carbides (of a typical 0.4 eV), 0.2 to 0.3 eV for N, O and F (about 10%), 0.3 to 0.4 eV for B, C and Cl (35 to 50%), and 0.2, 0.45 and 0.7 eV for He, S and Ar (about 20%). Br's is 0.7 eV, as large as its typical value. A smaller difference between two hosts may be chance.", "the_host": {"cells": "3 periodic cells with no surface, chosen from four or five for a low energy and no strong Bragg peak, though so small a cell can be partly ordered or demixed. Learned potentials quenched them from the melt (NEP89, under 1 GPa, at about 100 K/ps; PET-MAD-S 1.6 at about 60 K/ps). The learned PET-MAD-S 1.6 annealed each briefly and kept whichever of 460 or more local disturbances, swaps of unlike atoms among them, lowered it, and r²SCAN relaxed it to about zero stress, in our DFT code, which also gave its density and modulus. Such a glass can still settle further, and a deposited film can be more porous, less pure or crystalline.", "atoms_in_a_cell": {"Ru": 70, "Ta": 30}, "density_g_cm3": 13.65, "rough_bulk_modulus_GPa": 280.0}, "definitions": "The guest is one added, neutral atom in a cell of fixed size. No atom is taken out, so a slow reaction with the film could end lower. Its solution energy is that of the lowest site found, over the glass and one atom's share of diamond, in the same method. The activation energy of permeation is that of the highest saddle on the lowest chain of hops found that repeats without end, in whichever direction is easiest, from the same zero, and can be negative. That of diffusion is the difference of the two. Both are for a dilute guest that has found the lowest site, with no pores, surfaces or other guests, and none of the three includes vibrations. A chain restores the glass once in each period, so any easier way that leaves it changed, as by trading places with its atoms, is missed. Sites at which the potential shows that the glass has had a fall of its own aren't used. Where DFT still finds that the glass's moves at the site or the saddle lower it without the guest, that energy counts from the lower glass. The guest's own damage can hide such a fall, and none is taken out of the total energies of the chain and the other places. Vibrations are the guest's own, harmonic, with the host held, and at the saddle the two highest count. All three can be real there, since the unstable mode also moves the host. A zero-point term is to be added to its energy. D can be off by several orders of magnitude, and by most when cold. It's the chain's mean squared jump times the quantum harmonic rate from the lowest site over the highest saddle, with no tunnelling, no other sites filled and no other saddles. Its mean over the cells is geometric. A partial volume comes from the rise in pressure and the host's rough bulk modulus, and so does the estimated change at a relaxed volume, which isn't included in any value. Neighbours are at most 15% farther than the nearest atom, or 28% once each distance is divided by the sum of the two covalent radii. atoms_near gives the x, y and z from the guest, in Å, of the atoms within 3.4 Å. Charges are Bader's.", "means_over_the_cells": {"solution_energy_eV": {"r²SCAN": -0.2, "PBEsol": -0.26, "RPBE": -0.18}, "activation_energy_of_permeation_eV": {"r²SCAN": 1.13, "PBEsol": 1.03, "RPBE": 1.01}, "activation_energy_of_diffusion_eV": {"r²SCAN": 1.33, "PBEsol": 1.29, "RPBE": 1.19}, "zero-point_terms_eV": {"r²SCAN": {"activation_energy_of_diffusion": -0.02}}, "log10_of_D_in_m²_per_s": {"25 °C": {"r²SCAN": -29.1, "PBEsol": -28.4, "RPBE": -26.6, "spread": 2.5}, "100 °C": {"r²SCAN": -24.6, "PBEsol": -24.0, "RPBE": -22.6, "spread": 2.0}, "400 °C": {"r²SCAN": -16.6, "PBEsol": -16.2, "RPBE": -15.5, "spread": 1.1}}}, "methods_agree_on_the_sign_of": {"solution_energy": true, "activation_energy_of_permeation": true}, "methods'_spread_as_a_%_of_the_activation_energy_of_diffusion": 11, "by_cell": {"cell 1": {"search": "On the potential, 220 starts, 100 shakes of the lower sites and 356 rough paths gave sites at 149 places over 1 Å apart, and 50 saddles. No saddles were found to join 5 of the paths that were refined, which count by their highest points. In its further search for the lowest site, 500 starts had the guest in a host atom's place, and that atom in a hole beside it.", "solution_energy_eV": {"r²SCAN": 0.09, "PBEsol": 0.02, "RPBE": 0.07}, "activation_energy_of_permeation_eV": {"r²SCAN": 1.22, "PBEsol": 1.08, "RPBE": 1.08}, "activation_energy_of_diffusion_eV": {"r²SCAN": 1.13, "PBEsol": 1.07, "RPBE": 1.0}, "r²SCAN": {"lowest_site": {"neighbours_Å": "Ru 2.07, Ru 2.09, Ru 2.14, Ru 2.19, Ta 2.31, Ta 2.35, Ta 2.43", "charge_e": -1.19, "cell's_moment_μB": {"with_the_guest": 0.0, "glass_alone": 0.0}, "wavenumbers_per_cm": "363, 511, 603", "partial_volume_Å³": 5.9, "estimated_change_at_a_relaxed_volume_eV": -0.06, "host's_largest_move_Å": "Ru 0.71", "without_the_guest": "the glass relaxes back", "atoms_near": "Ru 1.79 -0.96 -0.36; Ru -1.81 -0.91 0.51; Ru 0.90 1.47 -1.27; Ru -0.30 -0.98 -1.94; Ta -0.38 1.57 1.65; Ta -1.67 1.26 -1.07; Ta 0.29 -1.63 1.78; Ru -0.17 -3.07 -0.46; Ta 2.65 0.50 1.64"}, "highest_saddle": {"neighbours_Å": "Ru 1.97, Ru 2.05, Ru 2.08, Ta 2.13, Ru 2.15, Ru 2.36", "charge_e": -0.99, "cell's_moment_μB": {"with_the_guest": 0.0, "glass_alone": 0.0}, "wavenumbers_per_cm": "202, 532, 682", "partial_volume_Å³": 6.7, "estimated_change_at_a_relaxed_volume_eV": -0.08, "host's_largest_move_Å": "Ta 0.34", "without_the_guest": "the glass relaxes back", "atoms_near": "Ru -0.63 -0.72 1.72; Ru 1.04 -1.72 -0.42; Ru -1.05 1.70 0.59; Ta 0.97 1.29 -1.38; Ru -1.55 -0.05 -1.48; Ru 2.18 0.32 0.86; Ta -2.72 -1.49 0.26; Ta 0.80 1.14 2.84; Ru 0.84 -0.86 -2.98; Ru 1.17 3.06 0.55; Ru -0.99 -2.53 -1.93; Ru 1.45 -2.11 2.23"}, "total_energies_over_the_lowest_site's_on_the_searches'_settings_eV": {"an_even_sample_of_the_places": [["4 Ru, 2 Ta", 0.59], ["5 Ru, 1 Ta", 0.62], ["3 Ru, 3 Ta", 0.71], ["4 Ru, 2 Ta", 0.71], ["4 Ru, 2 Ta", 0.82], ["3 Ru, 3 Ta", 1.09], ["5 Ru, 1 Ta", 1.27], ["4 Ru, 1 Ta", 1.3], ["4 Ru, 2 Ta", 1.55], ["4 Ru, 2 Ta", 1.83]], "one_period_of_the_chain": [{"from": "5 Ru, 1 Ta", "site_eV": 0.36, "jump_Å": 2.3, "through": "4 Ru, 1 Ta", "converged_saddle_eV": 1.36}, {"from": "4 Ru, 2 Ta", "site_eV": 0.89, "jump_Å": 2.4, "through": "3 Ru, 2 Ta", "rough_path's_top_eV": 1.36}, {"from": "5 Ru, 2 Ta", "site_eV": 0.71, "jump_Å": 0.6, "through": "4 Ru, 2 Ta", "top_eV": 0.79}, {"from": "4 Ru, 2 Ta", "site_eV": 0.73, "jump_Å": 1.6, "through": "5 Ru, 1 Ta", "top_eV": 0.94}, {"from": "4 Ru, 2 Ta", "site_eV": 0.55, "jump_Å": 1.1, "through": "3 Ru, 2 Ta", "top_eV": 0.71}, {"from": "4 Ru, 2 Ta", "site_eV": 0.61, "jump_Å": 0.8, "through": "4 Ru, 2 Ta", "top_eV": 0.65}, {"from": "4 Ru, 2 Ta", "site_eV": 0.49, "jump_Å": 1.5, "through": "4 Ru, 1 Ta", "top_eV": 1.18}, {"from": "4 Ru, 2 Ta", "site_eV": 1.1, "jump_Å": 2.4, "through": "3 Ru, 2 Ta", "top_eV": 1.36}, {"from": "5 Ru, 2 Ta", "site_eV": 0.81, "jump_Å": 0.6, "through": "5 Ru, 2 Ta", "top_eV": 0.89}, {"from": "5 Ru, 2 Ta", "site_eV": 0.83, "jump_Å": 2.5, "through": "3 Ru, 2 Ta", "top_eV": 1.44}]}}}, "cell 2": {"search": "On the potential, 220 starts, 100 shakes of the lower sites and 386 rough paths gave sites at 150 places over 1 Å apart, and 95 saddles. No saddles were found to join 5 of the paths that were refined, which count by their highest points. In its further search for the lowest site, 500 starts had the guest in a host atom's place, and that atom in a hole beside it.", "solution_energy_eV": {"r²SCAN": -0.27, "PBEsol": -0.33, "RPBE": -0.26}, "activation_energy_of_permeation_eV": {"r²SCAN": 1.2, "PBEsol": 1.17, "RPBE": 1.07}, "activation_energy_of_diffusion_eV": {"r²SCAN": 1.47, "PBEsol": 1.5, "RPBE": 1.33}, "r²SCAN": {"lowest_site": {"neighbours_Å": "Ru 1.98, Ru 2.01, Ru 2.12, Ru 2.14, Ta 2.15, Ta 2.31", "charge_e": -1.12, "cell's_moment_μB": {"with_the_guest": 0.0, "glass_alone": 0.0}, "wavenumbers_per_cm": "423, 593, 702", "partial_volume_Å³": 5.8, "estimated_change_at_a_relaxed_volume_eV": -0.06, "host's_largest_move_Å": "Ru 0.29", "without_the_guest": "the glass relaxes back", "atoms_near": "Ru 1.83 0.15 -0.74; Ru 0.51 0.43 1.90; Ru 0.00 -2.07 -0.46; Ru -0.53 2.07 0.06; Ta -2.11 -0.18 0.38; Ta -0.53 -0.04 -2.25; Ru -0.35 -1.87 2.30; Ta 2.49 -2.18 0.36; Ta 2.43 2.13 0.80"}, "highest_saddle": {"neighbours_Å": "Ru 1.92, Ru 2.03, Ta 2.07, Ta 2.17", "charge_e": -1.11, "cell's_moment_μB": {"with_the_guest": 0.0, "glass_alone": 0.0}, "wavenumbers_per_cm": "163i, 552, 721", "partial_volume_Å³": 7.7, "estimated_change_at_a_relaxed_volume_eV": -0.09, "host's_largest_move_Å": "Ta 0.64", "without_the_guest": "the glass relaxes back", "atoms_near": "Ru 1.53 0.54 1.02; Ru -0.45 1.80 -0.84; Ta -1.99 -0.56 -0.05; Ta 1.10 -1.80 -0.53; Ru -1.31 1.47 1.72; Ru 1.45 0.77 -2.30; Ru -0.83 -0.54 -2.70; Ru -0.30 -0.80 2.78; Ru -0.62 -3.00 1.20"}, "total_energies_over_the_lowest_site's_on_the_searches'_settings_eV": {"an_even_sample_of_the_places": [["3 Ru, 4 Ta", 0.3], ["5 Ru, 1 Ta", 0.99], ["4 Ru, 2 Ta", 0.62], ["4 Ru, 2 Ta", 1.3], ["4 Ru, 2 Ta", 0.93], ["5 Ru, 1 Ta", 1.37], ["5 Ru, 1 Ta", 1.33], ["4 Ru, 2 Ta", 1.57], ["5 Ru, 1 Ta", 2.07], ["3 Ru, 2 Ta", 2.2]], "one_period_of_the_chain": [{"from": "4 Ru, 2 Ta", "site_eV": 0.22, "jump_Å": 2.2, "through": "2 Ru, 2 Ta", "converged_saddle_eV": 1.58}, {"from": "4 Ru, 2 Ta", "site_eV": 1.3, "jump_Å": 1.0, "through": "3 Ru, 2 Ta", "top_eV": 1.19}, {"from": "4 Ru, 2 Ta", "site_eV": 0.55, "jump_Å": 3.5, "through": "3 Ru, 1 Ta", "top_eV": 1.62}, {"from": "3 Ru, 3 Ta", "site_eV": 0.36, "jump_Å": 1.0, "through": "2 Ru, 3 Ta", "top_eV": 0.6}, {"from": "4 Ru, 3 Ta", "site_eV": 0.63, "jump_Å": 0.4, "through": "3 Ru, 3 Ta", "top_eV": 0.62}, {"from": "3 Ru, 3 Ta", "site_eV": 0.31, "jump_Å": 0.7, "saddle": "none on the potential"}, {"from": "4 Ru, 3 Ta", "site_eV": 0.43, "jump_Å": 1.2, "through": "5 Ru, 2 Ta", "top_eV": 0.79}, {"from": "5 Ru, 1 Ta", "site_eV": 0.65, "jump_Å": 1.3, "through": "5 Ru, 1 Ta", "top_eV": 1.14}, {"from": "5 Ru, 2 Ta", "site_eV": 1.13, "jump_Å": 1.2, "through": "6 Ru, 1 Ta", "top_eV": 1.75}, {"from": "5 Ru, 1 Ta", "site_eV": 1.27, "jump_Å": 0.6, "saddle": "none on the potential"}, {"from": "5 Ru, 1 Ta", "site_eV": 0.99, "jump_Å": 1.5, "through": "4 Ru, 1 Ta", "converged_saddle_eV": 1.58}, {"from": "4 Ru, 2 Ta", "site_eV": 1.38, "jump_Å": 1.0, "through": "3 Ru, 2 Ta", "top_eV": 1.69}, {"from": "4 Ru, 2 Ta", "site_eV": 1.3, "jump_Å": 0.9, "through": "3 Ru, 2 Ta", "top_eV": 1.35}, {"from": "4 Ru, 2 Ta", "site_eV": 1.27, "jump_Å": 1.2, "saddle": "none on the potential"}, {"from": "4 Ru, 2 Ta", "site_eV": 1.04, "jump_Å": 2.4, "through": "3 Ru, 2 Ta", "top_eV": 1.63}]}}}, "cell 3": {"search": "On the potential, 220 starts, 100 shakes of the lower sites and 805 rough paths gave sites at 137 places over 1 Å apart, and 57 saddles. No saddles were found to join 11 of the paths that were refined, which count by their highest points. In its further search for the lowest site, 500 starts had the guest in a host atom's place, and that atom in a hole beside it.", "solution_energy_eV": {"r²SCAN": -0.43, "PBEsol": -0.46, "RPBE": -0.34}, "activation_energy_of_permeation_eV": {"r²SCAN": 0.97, "PBEsol": 0.84, "RPBE": 0.87}, "activation_energy_of_diffusion_eV": {"r²SCAN": 1.4, "PBEsol": 1.3, "RPBE": 1.22}, "r²SCAN": {"lowest_site": {"neighbours_Å": "Ru 2.05, Ru 2.11, Ru 2.13, Ru 2.16, Ta 2.35, Ru 2.36, Ta 2.49", "charge_e": -1.01, "cell's_moment_μB": {"with_the_guest": 0.0, "glass_alone": 0.0}, "wavenumbers_per_cm": "349, 463, 552", "partial_volume_Å³": 4.2, "estimated_change_at_a_relaxed_volume_eV": -0.04, "host's_largest_move_Å": "Ru 0.87", "without_the_guest": "the glass relaxes to another state, at -0.05 eV on the searches' settings", "atoms_near": "Ru -0.64 0.21 1.93; Ru 1.27 0.76 -1.50; Ru -1.00 1.83 -0.43; Ru -1.92 -0.93 -0.33; Ta 0.29 -2.08 -1.06; Ru 1.85 -1.21 0.80; Ta 1.77 1.42 1.04; Ta -1.04 0.41 -2.69"}, "highest_saddle": {"neighbours_Å": "Ru 1.98, Ru 1.98, Ru 2.04, Ru 2.09, Ta 2.21, Ta 2.55", "charge_e": -1.01, "cell's_moment_μB": {"with_the_guest": 0.0, "glass_alone": 0.0}, "wavenumbers_per_cm": "198, 590, 658", "partial_volume_Å³": 5.9, "estimated_change_at_a_relaxed_volume_eV": -0.07, "host's_largest_move_Å": "Ta 0.36", "without_the_guest": "the glass relaxes back", "atoms_near": "Ru 0.03 -0.19 1.97; Ru 1.43 1.37 -0.06; Ru 0.49 -0.23 -1.97; Ru -0.73 -1.96 -0.06; Ta -2.07 0.35 -0.67; Ta 2.09 -1.37 0.49; Ru -0.77 2.60 0.41; Ru -0.26 2.26 -2.10"}, "total_energies_over_the_lowest_site's_on_the_searches'_settings_eV": {"an_even_sample_of_the_places": [["5 Ru, 2 Ta", 0.58], ["5 Ru, 2 Ta", 0.81], ["4 Ru, 2 Ta", 0.81], ["3 Ru, 3 Ta", 0.99], ["4 Ru, 2 Ta", 1.1], ["4 Ru, 2 Ta", 3.09], ["4 Ru, 2 Ta", 1.62], ["3 Ru, 2 Ta", 1.73], ["3 Ru, 2 Ta", 1.84], ["2 Ru, 3 Ta", 2.22]], "one_period_of_the_chain": [{"from": "5 Ru, 1 Ta", "site_eV": 1.6, "jump_Å": 1.4, "through": "4 Ru, 2 Ta", "converged_saddle_eV": 1.5}, {"from": "5 Ru, 2 Ta", "site_eV": 1.57, "jump_Å": 0.6, "through": "4 Ru, 2 Ta", "top_eV": 1.47}, {"from": "4 Ru, 2 Ta", "site_eV": 1.41, "jump_Å": 3.0, "through": "3 Ru, 1 Ta", "converged_saddle_eV": 1.45}, {"from": "4 Ru, 1 Ta", "site_eV": 1.23, "jump_Å": 1.7, "through": "3 Ru, 1 Ta", "top_eV": 1.33}, {"from": "4 Ru, 4 Ta", "site_eV": 0.64, "jump_Å": 3.0, "through": "2 Ru, 2 Ta", "top_eV": 1.36}, {"from": "4 Ru, 2 Ta", "site_eV": 0.4, "jump_Å": 2.1, "through": "5 Ru, 1 Ta", "top_eV": 1.04}, {"from": "4 Ru, 2 Ta", "site_eV": 0.47, "jump_Å": 0.9, "saddle": "none on the potential"}, {"from": "4 Ru, 2 Ta", "site_eV": 1.06, "jump_Å": 1.5, "through": "3 Ru, 2 Ta", "top_eV": 1.08}, {"from": "4 Ru, 3 Ta", "site_eV": 0.88, "jump_Å": 2.1, "through": "3 Ru, 3 Ta", "rough_path's_top_eV": 1.43}, {"from": "3 Ru, 3 Ta", "site_eV": 1.38, "jump_Å": 0.1, "through": "3 Ru, 3 Ta", "top_eV": 1.11}, {"from": "3 Ru, 3 Ta", "site_eV": 0.6, "jump_Å": 1.7, "through": "2 Ru, 3 Ta", "top_eV": 1.07}, {"from": "3 Ru, 3 Ta", "site_eV": 0.47, "jump_Å": 0.3, "through": "3 Ru, 3 Ta", "top_eV": 0.78}, {"from": "3 Ru, 3 Ta", "site_eV": 0.82, "jump_Å": 0.4, "through": "3 Ru, 3 Ta", "top_eV": 0.74}, {"from": "4 Ru, 3 Ta", "site_eV": 0.62, "jump_Å": 1.2, "through": "4 Ru, 2 Ta", "top_eV": 1.34}, {"from": "4 Ru, 2 Ta", "site_eV": 0.76, "jump_Å": 1.5, "through": "3 Ru, 3 Ta", "top_eV": 1.54}, {"from": "3 Ru, 3 Ta", "site_eV": 1.53, "jump_Å": 1.0, "through": "3 Ru, 2 Ta", "top_eV": 1.49}, {"from": "4 Ru, 2 Ta", "site_eV": 1.38, "jump_Å": 0.7, "through": "4 Ru, 1 Ta", "top_eV": 1.5}]}}}}, "run_times": ["r²SCAN relaxation of the glass alone, in VASP, 3 runs (100 atoms): 541 to 643 s each on 16 vCPUs (AMD EPYC, Intel Xeon).", "a map of the guest's sites and hops on the learned potential PET-MAD-S 1.6, 3 runs (101 atoms): 3,548 to 5,799 s each on 32 vCPUs (AMD EPYC).", "r²SCAN single points, relaxations and vibrations at the guest's sites, in VASP, 6 runs (101 atoms): 949 to 2,993 s each on 32 vCPUs (AMD EPYC, Intel Xeon).", "final r²SCAN single point without spin, in VASP, 10 runs (100 to 101 atoms): 1,182 to 4,074 s each on 32 vCPUs (AMD EPYC, Intel Xeon).", "final r²SCAN single point with spin, in VASP, 3 runs (100 atoms): 3,068 to 3,513 s each on 32 vCPUs (AMD EPYC, Intel Xeon).", "r²SCAN single points with and without spin, in VASP, 7 runs (100 to 101 atoms): 604 to 1,611 s each on 16 vCPUs (AMD EPYC, Intel Xeon).", "final PBEsol single point without spin, in VASP, 10 runs (100 to 101 atoms): 482 to 673 s each on 32 vCPUs (AMD EPYC, Intel Xeon).", "final RPBE single point without spin, in VASP, 10 runs (100 to 101 atoms): 645 to 1,113 s each on 32 vCPUs (AMD EPYC, Intel Xeon).", "r²SCAN relaxation of the glass with its guest taken out, in VASP, 11 runs (100 atoms): 665 to 2,781 s each on 16 vCPUs (AMD EPYC, Intel Xeon).", "r²SCAN single points, saddles and vibrations along the guest's chains of hops, in VASP, 3 runs (101 atoms): 4,393 to 16,813 s each on 32 vCPUs (AMD EPYC).", "the guest in the host's atoms' places, on the learned potential PET-MAD-S 1.6, 3 runs (101 atoms): 750 to 860 s each on 32 vCPUs (Intel Xeon).", "r²SCAN single points of the guest's gas or crystal, in VASP (2 atoms): 66 s on 16 vCPUs (AMD EPYC).", "PBEsol single points of the guest's gas or crystal, in VASP (2 atoms): 42 s on 16 vCPUs (AMD EPYC).", "RPBE single points of the guest's gas or crystal, in VASP (2 atoms): 51 s on 16 vCPUs (AMD EPYC)."]}